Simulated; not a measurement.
{"formula": "Ca2Pd4AgSb3", "space_group": "P-4m2", "property": "Mössbauer parameters", "of": {"nucleus": "121Sb"}, "method": {"name": "r²SCAN", "program": "dft", "known_error": "In our tests its isomer shifts missed 16 measured ones by 0.5 mm/s on average, and its quadrupole couplings missed 83 measured ones of various elements, three of them Sb's, by 10% in the median."}, "notes": ["The parameters are for atoms at rest. Velocities are for the γ ray of 37.13 keV. The coupling is eQVzz, for the ground level's tabulated quadrupole moment Q of −543 mb (Stone, IAEA, INDC(NDS)-0833, 2021). A site's number counts its element's sites in the structure's order.", "The isomer shift is against InSb, from the density at the nucleus by a straight line that is fitted to the measured shifts of 16 sites. In our tests that line put InSb itself at +0.47 mm/s, and not at zero. How well it ranks similar crystals hasn't been tested.", "Spin–orbit coupling is left out, which can move the gradients at and beside Sb. In our tests it moved some heavy elements' by next to nothing, and Bi's in Bi₂Se₃ by over half."], "caution": "Some of these results are doubtful; see the notes after them.", "values": {"sites": {"Sb1": {"isomer_shift_mm_per_s": 1.02, "quadrupole_coupling_mm_per_s": 0.68, "Vzz_1e21_V_per_m2": -1.54, "asymmetry": 0, "Vzz_axis": "along c"}, "Sb2": {"isomer_shift_mm_per_s": 1.64, "quadrupole_coupling_mm_per_s": -0.94, "Vzz_1e21_V_per_m2": 2.15, "asymmetry": 0.5, "Vzz_axis": "at right angles to c"}}, "mean_isomer_shift_mm_per_s": 1.43}, "structure": {"cell": {"a": 4.48, "c": 10.876}, "sites": [["Ca", "2g", 0, 0.5, 0.2492], ["Pd", "1a", 0, 0, 0], ["Pd", "1b", 0.5, 0.5, 0], ["Pd", "2g", 0, 0.5, 0.6339], ["Ag", "1c", 0.5, 0.5, 0.5], ["Sb", "1d", 0, 0, 0.5], ["Sb", "2g", 0, 0.5, 0.8675]], "relaxed_in": "r²SCAN", "starting_structure": "a calculated one from the Alexandria database"}, "ground_state": {"method": "r²SCAN", "program": "dft", "energy_above_hull_meV_per_atom": 43, "magnetic_order": "none"}, "notes_on_the_results": {"notes": ["At Sb1, a coarser mesh of k-points changes the quadrupole coupling by 0.04 mm/s.", "At Sb2, a coarser mesh of k-points changes the quadrupole coupling by 0.07 mm/s.", "By Löwdin's projections, Sb1's valence shell holds 1.62 s and 3.78 p electrons, of which the p orbital along the axis of Vzz holds 1.25 electrons, and the two across it 1.26 each on average; Sb2's valence shell holds 1.56 s and 3.67 p electrons, of which the p orbital along the axis of Vzz holds 1.24 electrons, and the two across it 1.22 each on average. These counts move charge from anions to cations, so they compare only between sites with like neighbours, and to about 0.03 electron. In our tests an imbalance of under 0.2 electron followed the gradient poorly. In a few test crystals an s electron was worth about −19 mm/s of shift, and a p electron +1."]}, "run_times": {"this_property": ["r²SCAN single point with electric field gradients (10 atoms, 1,800 k-points): 30 s on 16 vCPUs (AMD EPYC).", "r²SCAN single point with electric field gradients (10 atoms, 784 k-points): 55 s on 4 vCPUs (AMD EPYC).", "r²SCAN single point (10 atoms, 384 k-points): 41 s on 4 vCPUs (AMD EPYC).", "Together these used 14 vCPU-minutes."]}}